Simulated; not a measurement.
{"formula": "AgAuAl2Te4", "space_group": "I-4", "property": "large polarons", "method": {"name": "r²SCAN+rVV10, by Fröhlich's model and Feynman's solution of it, from the band masses, the Born charges and the vibrations at Γ, with the response to a field in r²SCAN", "program": "dft", "known_error": "In our tests on six simple semiconductors and halides, the electrons' coupling lay within 20% of the value that follows from measurements in five (listed by Devreese, arXiv:cond-mat/0004497) and was half of it in CuCl (whose measured phonon we took from memory), and holes, edges of d or f bands and compounds of Pb, Bi or Po weren't tested."}, "notes": ["Spin–orbit coupling is left out. Where an edge is made of the levels of Au or Te, other than s levels, it can change that carrier's mass severalfold, and the other values change with the mass.", "Masses are in electron masses, at the polar phonons' energy from each band edge, and α is the Fröhlich coupling. The model leaves out short-range forces, which can trap a carrier whatever its α.", "The remaining notes are on the crystal's structure and ground state.", "r²SCAN+rVV10 puts Cu's and Ag's filled d levels too high, so such a compound's gap is typically 0.6 to 1.1 eV too narrow, and can close.", "With spin–orbit coupling a gap in r²SCAN+rVV10 is usually too narrow, so it needn't be nearer the real one than the gap without."], "caution": "Some of these results are doubtful; see the notes after them.", "structure": {"cell": {"a": 6.285, "c": 12.105}, "sites": [["Ag", "2a", 0, 0, 0], ["Au", "2c", 0, 0.5, 0.25], ["Al", "2b", 0, 0, 0.5], ["Al", "2d", 0, 0.5, 0.75], ["Te", "8g", 0.2333, 0.2481, 0.6259]], "relaxed_in": "r²SCAN+rVV10", "starting_structure": "a calculated one from the Open Quantum Materials Database"}, "values": {"electron_frohlich_coupling": null, "electron_polaron_binding_meV": null, "electron_polaron_mass_m_e": null, "hole_frohlich_coupling": null, "hole_polaron_binding_meV": null, "hole_polaron_mass_m_e": null, "mean_longitudinal_polar_phonon_meV": null}, "ground_state": {"method": "r²SCAN+rVV10", "program": "dft", "energy_above_hull_meV_per_atom": 26, "magnetic_order": "none"}, "notes_on_the_results": {"notes": ["A polar vibration is so soft that the coupling depends on small errors in the forces. The lowest polar one lies at 21 cm⁻¹, and its kinetic energy is 42% Au, 34% Te and 23% Ag. Adding (2.5 meV)² to the square of each vibration's energy changes the coupling by more than our limit of 8%.", "ε∞ is 8.86 and ε₀ is 11.5, and 1/ε∞ − 1/ε₀, as a mean over directions, is 0.0256. The longitudinal polar modes that screen most lie between 3 and 41 meV. One mean stands for them only roughly. Of all this, only ε∞ counts as a value.", "Electrons, at Γ: the conductivity mass is 0.11, and α uses ⟨√m⟩² = 0.11. Summed over the polar modes, α is 0.27, and with a mean phonon of 17 meV the length √(ħ/2mω) is 44.6 Å. The polaron is bound by 4.7 meV, and its mass is 0.12. None of these numbers for the electrons counts as a value, since they rest on that soft vibration.", "Holes, at Γ: the conductivity mass is 0.27, and α uses ⟨√m⟩² = 0.33. Summed over the polar modes, α is 0.48, and with a mean phonon of 17 meV the length √(ħ/2mω) is 26.4 Å. The polaron is bound by 8.1 meV, and its mass is 0.30. With the band's anisotropy, the coupling is taken to add to the polaron's mass as α = 0.57 would in a round band. By direction and band, the masses run from about 0.12 to 0.60 or more, so one mass stands for them only roughly. None of these numbers for the holes counts as a value, since they rest on that soft vibration.", "With so narrow a calculated gap, ε∞ and a light band's mass can be far off, and the polarons' values with them."]}, "run_times": {"this_property": ["r²SCAN+rVV10 finite-difference Γ-point phonons with their ground state (8 atoms, 5×5×5 k-mesh): 99 s on 16 vCPUs (Intel Xeon).", "r²SCAN DFPT permittivity and Born charges with their ground state (8 atoms, 5×5×5 k-mesh, 9×9×9 k-mesh for the density and further k-points of its own for the field's response): 2.0 min on 16 vCPUs (AMD EPYC).", "r²SCAN+rVV10 single point with band energies (8 atoms, 36 k-points, bands at 49 k-points): 20 s on 4 vCPUs (Intel Xeon).", "Together these used 61 vCPU-minutes."]}}